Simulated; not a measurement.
{"formula": "Hg7InS6Cl5", "space_group": "P-1", "property": "the band gap in LAK, TASK, mTASK or HLE17, semilocal stand-ins for a hybrid", "method": {"name": "a meta-GGA made for gaps, starting from the crystal as relaxed in r²SCAN+rVV10", "program": "VASP 6.6.1", "settings": {"functional": "HLE17"}, "run_in": "HLE17", "in_general": "Each meta-GGA is self-consistent on the ground state's structure and magnetic order, without spin–orbit coupling. Against measured gaps, our mean signed errors for s–p semiconductors and for insulators over 4.5 eV were: TASK +0.1 and −0.5 eV, mTASK +0.4 and +0.5, LAK −0.2 and −2.4, HLE17 −0.3 and −1.7, and r²SCAN −0.6 and −2.5. All were low for oxides with empty d shells, and TASK averaged −0.7 in oxides and fluorides. VASP gives the levels, and our own scripts find the band edges. Any check in GPAW calls Libxc through a wrapper of our own for LAK and HLE17, and makes some of its PAW files afresh.", "caveats": ["HLE17's authors scaled its exchange and correlation empirically, partly to match semiconductors' measured band gaps, and this crystal may have been among those used."]}, "values": {"band_gap_in_HLE17_in_eV": 1.95, "excess_of_the_least_direct_gap_over_the_band_gap_in_HLE17_in_eV": 0.03}, "structure": {"cell": {"a": 7.41, "b": 10.382, "c": 13.747, "alpha": 108.74, "beta": 104.99, "gamma": 93.9}, "sites": [["Hg", "1a", 0, 0, 0], ["Hg", "1h", 0.5, 0.5, 0.5], ["Hg", "2i", 0.0277, 0.3893, 0.663], ["Hg", "2i", 0.2147, 0.368, 0.9444], ["Hg", "2i", 0.2887, 0.1239, 0.5617], ["Hg", "2i", 0.3125, 0.7139, 0.9404], ["Hg", "2i", 0.3703, 0.9571, 0.23], ["Hg", "2i", 0.3762, 0.4589, 0.2306], ["In", "2i", 0.1185, 0.8624, 0.6763], ["S", "2i", 0.0432, 0.4995, 0.8512], ["S", "2i", 0.1292, 0.2899, 0.5064], ["S", "2i", 0.1307, 0.8324, 0.0657], ["S", "2i", 0.3609, 0.6249, 0.3924], ["S", "2i", 0.3672, 0.2696, 0.0732], ["S", "2i", 0.396, 0.9311, 0.6015], ["Cl", "2i", 0.0261, 0.9215, 0.3282], ["Cl", "2i", 0.1372, 0.2059, 0.2489], ["Cl", "2i", 0.2611, 0.6454, 0.6687], ["Cl", "2i", 0.3226, 0.9748, 0.8674], ["Cl", "2i", 0.4829, 0.3191, 0.8301]], "relaxed_in": "r²SCAN+rVV10", "starting_structure": "a measured one from the Crystallography Open Database"}, "notes_on_the_results": {"notes": ["Band gap in HLE17, by VASP, on the structure that r²SCAN+rVV10 gave: 1.95 eV, indirect, from the zone-boundary point k = (0, 0.5, −0.5) to Γ. The least direct gap is 1.97 eV, at Γ. Here k is in the reciprocal axes of the conventional cell.", "Band gap in r²SCAN+rVV10 itself, by our DFT code in the ground state: 1.86 eV, indirect, from the zone-boundary point k = (0, 0.5, −0.5) to Γ."]}, "run_times": {"this_calculation": ["VASP, HLE17 ground state and band-edge search (38 atoms, 12 k-points): 2.7 h on 16 vCPUs (AMD EPYC)."]}}